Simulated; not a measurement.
{"formula": "BaMoTeO5F2", "space_group": "P2_1/c", "property": "refractive index and optical absorption", "method": {"name": "r²SCAN by independent particles, moved to HSE06's gap, without excitons, local fields, phonons or spin–orbit coupling", "program": "dft", "known_error": "In our tests on 54 crystals with direct gaps over 1.2 eV, it missed the refractive index measured below the gap by 3% on average, while Abbe numbers were about a quarter too high, and absorption near the edge was often only half the measured."}, "notes": ["If p, d or f levels of Te form a band edge, spin–orbit coupling mixes them, which can brighten a weak or forbidden transition, though not one that parity forbids, and can shrink the spread between polarisations.", "The onsets share the error of HSE06's gap. In our tests on 25 oxides of early transition metals to which it gave 2 to 4 eV, HSE06 missed the measured gap, mostly an edge of absorption, by 0.4 eV on average, and was usually too wide.", "Coordinates of k are in the reciprocal axes of the conventional cell.", "The remaining notes are on the crystal's structure and ground state.", "In a wide-gap oxide of Ti, V, Nb, Ta, Mo or W, the gap in r²SCAN is typically 0 to 15% below the measured edge of absorption, by our tests."], "values": {"refractive_index_at_long_wavelengths": 1.99, "electronic_permittivity": 3.97, "refractive_index_at_589_nm": 2.06, "refractive_index_at_589_nm_by_polarisation": {"at 9° from a": 1.97, "along b": 2.07, "nearly perpendicular to the ab plane": 2.12}, "birefringence_at_long_wavelengths": 0.124, "birefringence_at_589_nm": 0.157, "abbe_number": 21, "onset_of_direct_absorption_at_1_per_μm_eV": 4.13, "onset_above_band_gap_eV": 0.23, "onset_of_direct_absorption_at_10_per_μm_eV": 4.26, "direct_absorption_at_589_nm_per_μm": 0, "efficiency_of_an_ideal_solar_cell_0.5_μm_thick_by_direct_absorption_percent": 0.0}, "structure": {"cell": {"a": 5.46, "b": 10.113, "c": 12.326, "beta": 115.94}, "sites": [["Ba", "4e", 0.0822, 0.0411, 0.346], ["Mo", "4e", 0.3833, 0.2383, 0.644], ["Te", "4e", 0.4311, 0.6136, 0.5688], ["O", "4e", 0.2771, 0.1008, 0.1481], ["O", "4e", 0.2874, 0.1634, 0.759], ["O", "4e", 0.2699, 0.7408, 0.765], ["O", "4e", 0.2898, 0.5155, 0.4054], ["O", "4e", 0.4062, 0.2483, 0.9862], ["F", "4e", 0.0099, 0.6718, 0.9746], ["F", "4e", 0.4175, 0.0336, 0.6016]], "relaxed_in": "r²SCAN", "starting_structure": "a measured one from the Crystallography Open Database"}, "ground_state": {"method": "r²SCAN", "program": "dft", "energy_above_hull_meV_per_atom": 0, "magnetic_order": "none"}, "notes_on_the_results": {"notes": ["Every transition is moved up by 0.86 eV, which makes the least direct gap 3.90 eV, as in HSE06. That is also its band gap.", "The transition across r²SCAN's least direct gap, at the zone-boundary point k = (0.5, 0, 0), is forbidden or nearly so: its Kane energy 2|p|²/m is under 0.01 eV. The first transition at that point whose mean Kane energy is 1 eV or more lies 0.65 eV higher.", "Some polarisation reaches 1 per μm at 4.08 eV, and at 4.33 eV all of them do, a spread of 0.25 eV. The first polarisation lies along b and the last nearly perpendicular to the bc plane, 90° apart.", "Up to 11 eV, the mean ε₂, smoothed, has 8 peaks, of which the lowest in energy and the most prominent are 3.9 at 4.5 eV, 3.9 at 6.0 eV, 3.9 at 7.5 eV and 4.0 at 10.4 eV."]}, "run_times": {"this_property": ["HSE06 single point with band energies (40 atoms, 8 k-points, bands at 4 k-points): 60 s on 16 vCPUs (AMD EPYC).", "r²SCAN single point with independent-particle optics, 2 runs (40 atoms, 36 k-points): 40 s (1 k-point for the optics, 105 empty bands) and 15 min (167 empty bands) on 16 vCPUs (AMD EPYC).", "Together these used 4.4 vCPU-hours."]}}